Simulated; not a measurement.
{"formula": "Ba2WO3F4", "space_group": "Cc", "property": "electric field gradients and quadrupole couplings", "method": {"name": "r²SCAN", "program": "dft", "known_error": "In our tests on 74 crystals, 83 quadrupole couplings of various elements lay typically 10% from the measured ones, and within 25% four times in five, though small ones can be far off."}, "notes": ["The gradients are for atoms at rest. Vzz is the tensor's principal value of largest size. A coupling is the size of eQVzz/h, for the isotope's tabulated quadrupole moment Q (Stone, IAEA, INDC(NDS)-0833, 2021). A site's number counts its element's sites in the structure's order.", "Spin–orbit coupling is left out, which can move the gradients at and beside W. In our tests it moved some heavy elements' by next to nothing, and Bi's in Bi₂Se₃ by over half.", "We haven't compared a gradient at W with measurement, so the known error doesn't cover it.", "The remaining notes are on the crystal's structure and ground state.", "In a wide-gap oxide of Ti, V, Nb, Ta, Mo or W, the gap in r²SCAN is typically 0 to 15% below the measured edge of absorption, by our tests.", "With spin–orbit coupling a gap in r²SCAN is usually too narrow, so it needn't be nearer the real one than the gap without."], "caution": "Some of these results are doubtful; see the notes after them.", "structure": {"cell": {"a": 11.479, "b": 9.44, "c": 7.185, "beta": 126.06}, "sites": [["Ba", "4a", 0, 0.1181, 0], ["Ba", "4a", 0.2078, 0.3244, 0.6718], ["W", "4a", 0.3828, 0.031, 0.5482], ["O", "4a", 0.0584, 0.4077, 0.1782], ["O", "4a", 0.2834, 0.1835, 0.3928], ["O", "4a", 0.3674, 0.0606, 0.7918], ["F", "4a", 0.0021, 0.1509, 0.3783], ["F", "4a", 0.1884, 0.0832, 0.8926], ["F", "4a", 0.32, 0.4628, 0.0568], ["F", "4a", 0.4617, 0.1664, 0.1901]], "relaxed_in": "r²SCAN", "starting_structure": "a calculated one from the Materials Project"}, "values": {"sites": {"Ba1": {"Vzz_1e21_V_per_m2": -7.98, "asymmetry": 0.45, "isotope": "137Ba", "quadrupole_coupling_size_MHz": 45.5, "highest_NQR_line_MHz": 23.5}, "Ba2": {"Vzz_1e21_V_per_m2": -11.1, "asymmetry": 0.79, "isotope": "137Ba", "quadrupole_coupling_size_MHz": 63.1, "highest_NQR_line_MHz": 34.7}, "W": {"Vzz_1e21_V_per_m2": 11.8, "asymmetry": 0.24}, "O1": {"Vzz_1e21_V_per_m2": 2.7, "asymmetry": 0.92, "Vzz_axis": "at 85° to its shortest bond (to W)", "isotope": "17O", "quadrupole_coupling_size_MHz": 1.67, "highest_NQR_line_MHz": 0.448}, "O2": {"Vzz_1e21_V_per_m2": 2.82, "asymmetry": 0.68, "Vzz_axis": "at 84° to its shortest bond (to W)", "isotope": "17O", "quadrupole_coupling_size_MHz": 1.75, "highest_NQR_line_MHz": 0.487}, "O3": {"Vzz_1e21_V_per_m2": 4.92, "asymmetry": 0.19, "Vzz_axis": "along c", "isotope": "17O", "quadrupole_coupling_size_MHz": 3.04, "highest_NQR_line_MHz": 0.907}, "F1": {"Vzz_1e21_V_per_m2": -1.05, "asymmetry": 0.28}, "F2": {"Vzz_1e21_V_per_m2": 5.86, "asymmetry": 0.11}, "F3": {"Vzz_1e21_V_per_m2": 1.67, "asymmetry": 0.41}, "F4": {"Vzz_1e21_V_per_m2": 6.67, "asymmetry": 0.21}}}, "ground_state": {"method": "r²SCAN", "program": "dft", "energy_above_hull_meV_per_atom": 0, "magnetic_order": "none"}, "notes_on_the_results": {"notes": ["By Löwdin's projections, O1's p orbital along the axis of Vzz holds 1.55 electrons, and the two across it 1.59 each on average; O2's p orbital along the axis of Vzz holds 1.56 electrons, and the two across it 1.61 each on average; O3's p orbital along the axis of Vzz holds 1.56 electrons, and the two across it 1.69 each on average. These counts move charge from anions to cations, so they compare only between sites with like neighbours, and to about 0.03 electron. So small an imbalance says little about the gradient.", "Where the asymmetry is near 1, Vzz's sign and axis say little."]}, "run_times": {"this_property": ["r²SCAN single point with electric field gradients (20 atoms, 120 k-points): 8 s on 16 vCPUs (AMD EPYC).", "r²SCAN single point (20 atoms, 120 k-points): 30 s on 16 vCPUs (Intel Xeon).", "Together these used 10 vCPU-minutes."]}}